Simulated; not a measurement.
{"formula": "SnGeO3", "space_group": "P2_1/c", "property": "effective masses", "method": {"name": "r²SCAN+rVV10 without spin–orbit coupling or phonons, as the bare bands' conductivity masses, averaged over each edge's carriers at 300 K", "program": "The DFT code and BoltzTraP2 26.3.1", "known_error": "In our tests against HSE06 with spin–orbit coupling, r²SCAN's mean masses were 8% off for the electrons of 12 semiconductors and 13% off for the holes of nine, which were mostly too light."}, "notes": ["The layers lie in the bc plane.", "A carrier's mass is the harmonic mean over directions.", "The distance to the next band is the least at one k-point, among the states within 0.1 eV of the edge.", "Coordinates of k are in the reciprocal axes of the conventional cell.", "The remaining notes are on the crystal's structure and ground state.", "The gap in r²SCAN+rVV10 is typically 20 to 30% too narrow, by our tests."], "caution": "The crystal's structure or ground state is in some doubt; see the notes after the results.", "values": {"electron_mass_mₑ": 0.59, "electron_masses_by_direction_mₑ": {"at 8° from the normal to the ab plane": 0.49, "at 8° from a": 0.51, "along b": 0.93}, "electron_mass_within_layers_mₑ": 0.64, "electron_density_of_states_mass_mₑ": 0.6, "effective_density_of_conduction_states_at_300_K_per_cm3": 1.2e+19, "conduction_bottom_at": "zone-boundary point k = (0.5, 0, 0)", "distance_to_the_next_conduction_band_eV": 0.4, "hole_mass_mₑ": 1.4, "hole_masses_by_direction_mₑ": {"at 11° from c": 0.7, "along b": 2.2, "at 11° from the normal to the bc plane": 4.8}, "hole_mass_within_layers_mₑ": 1.1, "hole_density_of_states_mass_mₑ": 1.8, "effective_density_of_valence_states_at_300_K_per_cm3": 6.2e+19, "valence_top_at": "Γ", "distance_to_the_next_valence_band_eV": 0.25}, "structure": {"cell": {"a": 6.874, "b": 9.084, "c": 5.8, "beta": 104.42}, "sites": [["Sn", "4e", 0.1307, 0.0793, 0.2857], ["Ge", "4e", 0.2852, 0.7367, 0.5172], ["O", "4e", 0.1024, 0.6236, 0.9642], ["O", "4e", 0.1573, 0.5687, 0.4745], ["O", "4e", 0.435, 0.7427, 0.8121]], "relaxed_in": "r²SCAN+rVV10", "starting_structure": "a calculated one from the Alexandria database"}, "ground_state": {"method": "r²SCAN+rVV10", "program": "dft", "energy_above_hull_meV_per_atom": 128, "magnetic_order": "none"}, "notes_on_the_results": {"notes": ["The remaining notes are on the crystal's structure and ground state.", "Another structure of this formula, one from OQMD in space group R-3, lies 106 meV per atom below the crystal."]}, "run_times": {"this_property": ["r²SCAN+rVV10 single point with band energies, 5 runs (20 atoms, 36 k-points): from 11 s (bands at 52 k-points) to 29 s (bands at 255 k-points) on 16 vCPUs (AMD EPYC), summing to 96 s.", "BoltzTraP2, band interpolation and Boltzmann transport (20 atoms, 4 bands, 464 irreducible k-points): 5 s on 4 vCPUs (AMD EPYC).", "Together these used 26 vCPU-minutes."]}}